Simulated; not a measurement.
{"formula": "EuIr4B4", "space_group": "P4_2/n", "property": "relaxed structure and formation energy", "method": {"name": "r²SCAN", "program": "our DFT code", "known_error": "On alloys and other crystals with few anions or none in our tests, it missed measured formation enthalpies by 0.05 eV per atom and volumes by 1.5% on average. Its competing phases and elements may have used one too. Put on one zero, their energies agreed within 0.13 meV per atom in nine of ten, but about one magnetic run in fifty ended in another state."}, "notes": ["A learned potential took the relaxation's first steps, and DFT finished it. No distortion of lower symmetry was looked for, except any that an order of spins or orbitals brings, so the crystal may be unstable against one.", "The values with spin–orbit coupling rest on a further run, with no atom moved and the spins started along c. All the others leave it out. In our tests on six compounds, our DFT code and VASP differed by 0.01 eV per atom on average in the coupling's effect on the formation energy.", "The hull is built from a list of measured and predicted phases of these elements, in the same method. Most of those were relaxed by a learned potential and then loosely by DFT, which in a few left the potential's cell as it was.", "In our tests the cohesive energies of 22 transition metals missed by 0.4 eV per atom on average, and a compound carries its elements' errors in proportion.", "The states at the Fermi level are averaged over about 0.1 eV.", "r²SCAN puts Eu's filled 4f levels too high, which narrows the gap of a compound of divalent Eu or closes it, and its volume can be 5% too small. It also binds trivalent Eu too weakly, by about 0.6 eV for each Eu atom beyond its usual error, in our test against measurement.", "r²SCAN can choose the wrong magnetic order in a metal."], "caution": "Some of these results are doubtful; see the notes after them.", "values": {"formation_energy_eV_per_atom": -0.577, "energy_above_hull_meV_per_atom": 0, "cohesive_energy_eV_per_atom": 6.74, "band_gap_eV": 0.0, "states_at_fermi_level_per_eV_per_atom": 0.63, "unenhanced_sommerfeld_coefficient_mJ_per_K2_per_mol_of_atoms": 1.49, "density_g_per_cm3": 13.8, "volume_Å3_per_atom": 12.89, "magnetic_order": "antiferromagnetic", "kind_of_order_is_decided_in_this_method": false, "net_moment_μB_per_formula_unit": 0.0, "formation_energy_with_spin_orbit_eV_per_atom": -0.565, "band_gap_with_spin_orbit_eV": 0.0, "states_at_fermi_level_with_spin_orbit_per_eV_per_atom": 0.65, "dimensions_of_bonding": 3, "is_polar": false, "nearest_neighbours_Å": {"B–B": 1.87, "Ir–B": 2.1, "Eu–B": 2.9}, "neighbours": {"Eu": "12 B (4 at 2.90, 4 at 3.16 and 4 at 3.43 Å) and 8 Ir (4 at 3.17 and 4 at 3.25 Å)", "Ir": "4 B (1 at 2.10, 1 at 2.11 and 2 at 2.15 Å), 6 Ir (1 at 2.81, 4 at 2.87 and 1 at 2.94 Å) and 2 Eu at 3.17 and 3.25 Å", "B": "1 B at 1.87 Å, 4 Ir (1 at 2.10, 1 at 2.11 and 2 at 2.15 Å) and 3 Eu (1 at 2.90, 1 at 3.16 and 1 at 3.43 Å)"}, "shortest_distances_of_other_pairs_Å": {"Eu–Eu": 3.95}, "lowest_mixture_of_other_formulas": [{"formula": "EuIr2B2", "space_group": "Fddd", "share_of_atoms": 0.556, "formation_energy_eV_per_atom": -0.786, "structure_is_from": "the Materials Project"}, {"formula": "IrB", "space_group": "Cmcm", "share_of_atoms": 0.444, "formation_energy_eV_per_atom": -0.26, "structure_is_by_analogy": true}], "energy_above_that_mixture_meV_per_atom": -24}, "measured": ["Measured at an unlisted temperature: a = 7.622 Å and c = 3.977 Å (Hiebl et al., Inorganic Chemistry, 1982; COD 4331454). The relaxed volume is 0.4% larger. In the measured cell, the relaxed fractional coordinates put every atom within 0.04 Å of its measured place.", "Measured: volume 12.84 Å³/atom (diffraction)."], "structure": {"origin_choice": 2, "cell": {"a": 7.662, "c": 3.953}, "sites": [["Eu", "2a", 0.25, 0.25, 0.25], ["Ir", "8g", 0.0933, 0.6397, 0.1432], ["B", "8g", 0.0281, 0.9073, 0.143]], "relaxed_in": "r²SCAN", "before_relaxation": {"source": "a measured one from the Crystallography Open Database", "space_group": "P4_2/n", "origin_choice": 2, "cell": {"a": 7.622, "c": 3.977}, "sites": [["Eu", "2a", 0.25, 0.25, 0.25], ["Ir", "8g", 0.0937, 0.6397, 0.1441], ["B", "8g", 0.031, 0.909, 0.136]]}}, "notes_on_the_results": {"notes": ["The formation energy is relative to distorted bcc Eu (antiferromagnetic in r²SCAN), fcc Ir and α-rhombohedral B.", "Learned potentials relaxed some other structures of this formula and put them higher, and DFT didn't calculate them. The nearest is in space group P4_2/nmc, and is estimated to lie about 125 meV per atom higher.", "The relaxed crystal is itself among the listed phases, one from the Materials Project, and the Materials Project or the COD lists a sample in its space group.", "The magnetic order is undecided, since the lowest states are too close to rank with confidence."]}, "run_times": {"relaxation_and_ground_state": ["Our DFT code, r²SCAN single point (18 atoms, 54 k-points, spin-polarised): 20 s on 4 vCPUs (AMD EPYC).", "Our DFT code, r²SCAN single point, 10 runs (spin-polarised): from 12 s (18 atoms, 180 k-points, light settings) to 74 s (36 atoms, 224 k-points) on 16 vCPUs (AMD EPYC), summing to 4.7 min.", "Our DFT code, r²SCAN relaxation (18 atoms, 160 k-points, spin-polarised, 5 steps): 22 s on 16 vCPUs (AMD EPYC).", "Our DFT code, r²SCAN single point with band energies (36 atoms, 224 k-points, bands at 172 k-points, spin-polarised): 3.1 min on 16 vCPUs (AMD EPYC).", "Our DFT code, r²SCAN single point with density of states (36 atoms, 72 k-points, 576-point k-mesh for the density of states, spin-polarised): 91 s on 16 vCPUs (AMD EPYC).", "Our DFT code, r²SCAN+SOC single point with density of states (36 atoms, 72 k-points, 576-point k-mesh for the density of states): 45 min on 16 vCPUs (AMD EPYC).", "Together these used 15 vCPU-hours."]}}